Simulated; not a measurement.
{"formula": "CaVSiO5", "space_group": "C2/c", "property": "dielectric response", "method": {"name": "r²SCAN+U (U = 1 eV on V) finite displacements for the vibrations and the Born charges, by forces and Berry phases, and HSE06 perturbation theory for the electronic permittivity, at 0 K, in its magnetic order", "program": "dft", "known_error": "In our tests of this method on magnetic insulators in which HSE06 gave a value, most of them with a U, the electronic permittivity was typically 5% from the measured one (12 crystals, whose mean errors reached 10%), and the static one typically 7% (15, many measured at room temperature, whose mean errors reached 21%)."}, "notes": ["Perturbation theory here doesn't take r²SCAN with spin, so the electronic permittivity is HSE06's, on the same structure.", "The indices and the reflectance, at normal incidence, hold well below the gap and above the vibrations, and the polarisability is by Clausius and Mossotti's relation. A single permittivity is a mean over directions, and the single index and the reflectance follow from the mean electronic permittivity. The principal indices are listed lowest first, and the birefringence is their spread.", "Tensors have x along a and y in the plane of a and b, and a Born tensor is that of the atom at its site's listed position, with a row for each direction of the field. An element's sites are numbered in the structure's order.", "The listed frequencies are harmonic, at Γ and transverse, with each degenerate set given once, and a negative one is imaginary. Stability away from Γ wasn't calculated.", "The remaining notes are on the crystal's structure and ground state.", "r²SCAN+U can choose the wrong magnetic order, or give one to a crystal that really has none.", "A U can give moments to a compound with one d electron that really has none, as it does the metal SrVO₃, and VO₂, whose ions really pair."], "caution": "Some of these results are doubtful; see the notes after them.", "structure": {"cell": {"a": 6.534, "b": 8.67, "c": 6.91, "beta": 113.41}, "sites": [["Ca", "4e", 0, 0.3318, 0.25], ["V", "4a", 0, 0, 0], ["Si", "4e", 0, 0.6822, 0.25], ["O", "4e", 0, 0.0637, 0.25], ["O", "8f", 0.1037, 0.2111, 0.6155], ["O", "8f", 0.1854, 0.4346, 0.911]], "relaxed_in": "r²SCAN+U (U = 1 eV on V)", "starting_structure": "a calculated one from the Materials Project"}, "values": {"static_permittivity": null, "electronic_permittivity": 4.14, "ionic_permittivity": null, "refractive_index": 2.03, "principal_refractive_indices": [1.913, 1.928, 2.243], "birefringence": 0.331, "reflectance_below_the_gap": 0.116, "electronic_polarisability_Å3_per_formula_unit": 11.0, "static_permittivity_tensor": null, "electronic_permittivity_tensor": [[3.85, 0, -0.47], [0, 3.72, 0], [-0.47, 0, 4.84]], "born_charges_e": [{"site": "Ca", "mean": 2.48, "tensor": [[2.56, 0, 0.14], [0, 2.68, 0], [0.19, 0, 2.21]]}, {"site": "V", "mean": 6.2, "tensor": [[5.3, -0.35, -2.17], [0.41, 4.34, 0.08], [-1.67, 1.86, 8.98]]}, {"site": "Si", "mean": 3.63, "tensor": [[3.37, 0, 0.89], [0, 4.14, 0], [-0.29, 0, 3.37]]}, {"site": "O1", "mean": -3.44, "tensor": [[-2.11, 0, 2.43], [0, -1.64, 0], [2.47, 0, -6.56]]}, {"site": "O2", "mean": -2.16, "tensor": [[-1.74, 0.18, 0.15], [0.17, -2.73, -0.62], [0.26, -0.68, -2.0]]}, {"site": "O3", "mean": -2.28, "tensor": [[-2.82, -0.71, -0.79], [-0.69, -2.02, -0.37], [-0.62, -0.47, -2.01]]}], "infrared_active_frequencies_cm-1": [-207, 113, 175, 196, 234, 264, 268, 312, 324, 325, 337, 360, 361, 419, 450, 460, 491, 541, 558, 594, 858, 861, 883, 906], "permittivity_that_each_adds": null, "other_optical_frequencies_cm-1": [80, 154, 175, 209, 231, 292, 307, 311, 334, 357, 370, 426, 475, 531, 550, 560, 747, 880, 882, 926, 981], "highest_polar_longitudinal_frequency_cm-1": 1024}, "ground_state": {"method": "r²SCAN+U", "program": "dft", "energy_above_hull_meV_per_atom": 0, "magnetic_order": "antiferromagnetic", "kind_of_order_is_decided_in_this_method": false}, "notes_on_the_results": {"notes": ["The static permittivity is too unsure to count as a result. A vibration at Γ is imaginary, at 207i cm⁻¹, so in r²SCAN+U the crystal would distort, unless zero-point motion or heat holds it. The ions' response holds only at a minimum. Moving the atoms along the vibration at 207i cm⁻¹ would lower the space group to Cc. From the electrons and the real vibrations alone, the static permittivity would be 12.0 along b, and from 12.6 to 19.7 in the plane of a and c, with a mean of 14.8. That leaves out a polar vibration that came out imaginary or at zero, so a real crystal's value may be far higher for a field along that vibration's dipole.", "The lowest optical vibration's kinetic energy is 70% V and 26% O, and the highest one's 74% O and 26% Si.", "By site, the lowest vibration's kinetic energy is 70% V and 12% O1.", "Where the gap without exact exchange is narrow or closed, as it is here, HSE06's electronic permittivity can be far off.", "The structure's symmetry forbids piezoelectricity.", "For comparison, the crystal was relaxed again and calculated wholly in PBEsol, with a U of 2.4 eV on V. Its volume there is 0.4% smaller. Its gap on the k-mesh is then 0.86 eV. That gives a mean electronic permittivity of 5.00 and no firm static one, with the lowest vibration at 166i cm⁻¹. That relaxation, and any run in PBEsol with phonons or Berry phases, count in this record's times, but not in its values.", "The remaining notes are on the crystal's structure and ground state.", "The magnetic order is undecided, since the lowest states are too close to rank with confidence.", "The gap depends on the order: in r²SCAN+U and on the same k-points, another state, with a net moment of 1.0 μB per formula unit, has a gap that is 0.28 eV narrower."]}, "run_times": {"this_property": ["r²SCAN+U finite-difference Γ-point phonons with their ground state (32 atoms, 72 k-points, spin-polarised): 12 min on 16 vCPUs (AMD EPYC).", "r²SCAN+U single point with Berry-phase polarisation, 25 runs (32 atoms, 180 k-points, spin-polarised): 27 s to 2.3 min each on 16 vCPUs (AMD EPYC), summing to 44 min.", "HSE06 single point (32 atoms, 24 k-points, spin-polarised): 7.2 min on 16 vCPUs (AMD EPYC).", "HSE06 DFPT permittivity and Born charges with their ground state (32 atoms, 24 k-points, further k-points of its own for the field's response, spin-polarised): 7.1 min on 32 vCPUs (AMD EPYC).", "PBEsol+U single point, 2 runs (32 atoms, 24 k-points, spin-polarised): 20 to 22 s each on 4 vCPUs (AMD EPYC).", "PBEsol+U single point, 2 runs (32 atoms, spin-polarised): 20 s (120 k-points) and 24 s (160 k-points) on 16 vCPUs.", "PBEsol+U search for the lowest filling of the orbitals (32 atoms, 8 k-points, spin-polarised, light settings): 2.1 min on 4 vCPUs (AMD EPYC).", "PBEsol+U relaxation (32 atoms, 48 k-points, spin-polarised, 5 steps): 21 s on 16 vCPUs (AMD EPYC).", "PBEsol+U single point with band energies, 3 runs (32 atoms, 120 k-points, spin-polarised): from 19 s (bands at 10 k-points) to 48 s (bands at 126 k-points) on 16 vCPUs (AMD EPYC), summing to 90 s.", "PBEsol+U DFPT Γ-point phonons, permittivity and Born charges with their ground state (32 atoms, 72 k-points, further k-points of its own for the field's response, spin-polarised): 4.8 min on 16 vCPUs (AMD EPYC).", "Together these used 23 vCPU-hours."]}}